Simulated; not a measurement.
{"formula": "CuPuBr5", "space_group": "C2/c", "property": "refractive index and optical absorption", "method": {"name": "r²SCAN+rVV10 by independent particles, moved to HSE06's gap, without excitons, local fields, phonons or spin–orbit coupling", "program": "dft"}, "notes": ["Coordinates of k are in the reciprocal axes of the conventional cell.", "The remaining notes are on the crystal's structure and ground state.", "r²SCAN binds monovalent Cu in halides too weakly against divalent Cu and the metal, by 0.3 to 0.5 eV for each Cu atom in our tests against measurement. So it makes the real CuCl, CuBr and CuI unstable, and halides with less Cu too stable.", "A partly filled 5f shell has several states in r²SCAN, and a calculation can end in one that is up to 0.1 eV per atom above the lowest, with another gap and another ranking of the magnetic orders.", "r²SCAN puts the filled 5f levels of plutonium too high and the empty ones too low, so the real gap may be much wider than r²SCAN's, as it was by 1.5 to 2 eV in our tests of three dioxides.", "The ground state's two gaps alone don't show whether spin–orbit coupling has inverted the bands.", "r²SCAN+rVV10 can choose the wrong magnetic order, or give one to a crystal that really has none."], "caution": "Some of these results are doubtful; see the notes after them.", "structure": {"cell": {"a": 10.707, "b": 9.354, "c": 10.42, "beta": 117.56}, "sites": [["Cu", "4e", 0, 0.145, 0.25], ["Pu", "4c", 0.25, 0.25, 0], ["Br", "4e", 0, 0.6736, 0.25], ["Br", "8f", 0.1135, 0.3144, 0.1609], ["Br", "8f", 0.1643, 0.0327, 0.4694]], "relaxed_in": "r²SCAN+rVV10", "starting_structure": "a calculated one from the Alexandria database"}, "values": {"refractive_index_at_589_nm": null, "onset_of_direct_absorption_at_1_per_μm_eV": null}, "ground_state": {"method": "r²SCAN+rVV10", "program": "dft", "energy_above_hull_meV_per_atom": 89, "magnetic_order": "ferromagnetic"}, "notes_on_the_results": {"notes": ["The unshifted direct gap is under 0.15 eV. The dipoles grow as one over that gap, and a shift doesn't shrink them, so the absorption near the edge can be far too high. So none of the figures in these notes is given as a value.", "Optical spectrum by independent particles, in the DFT code with r²SCAN+rVV10, without excitons, local fields, phonons or spin–orbit coupling. Every transition is moved up by 0.58 eV, which makes the least direct gap 0.70 eV, as in HSE06. The band gap in HSE06 is 0.62 eV, and without phonons nothing is absorbed between the two.", "The transition across r²SCAN+rVV10's least direct gap, at a point near k = (0.8, 0, −0.1), is forbidden or nearly so: its Kane energy 2|p|²/m is under 0.01 eV. No transition at that point up to 3.0 eV higher has a mean Kane energy of 1 eV. But absorption is strong just above that gap, from transitions at other k-points, so this one doesn't describe the edge, which is given no Kane energy.", "Averaged over polarisations, absorption reaches 1 per μm (10⁴ cm⁻¹) at 0.72 eV, which is 0.10 eV above the band gap of 0.62 eV, and 10 per μm at 0.79 eV. At 589 nm (2.10 eV) it is 7.4 per μm.", "The polarisations' onsets lie close together: their spread, from where one reaches 1 per μm to where all do, is 0.08 eV.", "Up to 8 eV, the mean ε₂, smoothed by 0.1 eV, has peaks of 13 at 0.9 eV, 1.4 at 3.1 eV and 2.8 at 5.3 eV.", "With the ions held, the mean permittivity is 8.74 in the static limit, for a long-wave index of 2.96 and a birefringence of 1.164. At 589 nm the mean refractive index is 1.60 (1.40 at 29° from c, 1.67 along b and 1.76 at 57° from a), with a birefringence of 0.361. That photon's energy lies above the direct gap, so the index there is the real part of a complex one, and can change fast with the wavelength. The mean index rises by 0.2382 from 656 to 486 nm, for an Abbe number of 2.6, which doesn't count, since the crystal absorbs at or near those wavelengths.", "Sunlight (AM1.5G) offers 61.4 mA/cm² above the band gap of 0.62 eV, of which a film 500 nm thick on a mirror, with no reflection at its front, absorbs 59.7 by direct transitions. With only the radiative loss of a perfect absorber with that gap, the film's efficiency would be 19.4%.", "The shift exceeds the gap that it corrects, so the strength of the absorption near the edge is uncertain. In a magnet one shift for all transitions is crude, and those within an ion's own shell, which colour many such crystals, are missing. With Pu, spin–orbit coupling could lower the edge by anything from almost nothing to about 1.2 eV, and no value from this spectrum is corrected for that. If p, d or f levels of Pu form a band edge, spin–orbit coupling mixes them, which can brighten a weak or forbidden transition, though not one that parity forbids. r²SCAN+rVV10 misplaces the f levels of Pu, so the transitions from or to them are unreliable.", "The remaining notes are on the crystal's structure and ground state.", "The ground state's moments on plutonium are the spins alone, without the orbital moments that spin–orbit coupling brings. The real moments on plutonium, and their order, may be quite different, or they may vanish."], "on_the_method": {"known_error": "Our tests don't cover a spectrum that fails its checks."}}, "run_times": {"this_property": ["HSE06 single point with band energies, 4 runs (14 atoms, 18 k-points, spin-polarised): from 12 min to 21 min (both of those: bands at 7 k-points) on 16 vCPUs (Intel Xeon), summing to 72 min.", "PBEsol+U single point, 2 runs (14 atoms, 9 k-points, spin-polarised): 13 to 35 s each on 4 vCPUs (Intel Xeon).", "PBEsol+U search for the lowest filling of the orbitals (14 atoms, 9 k-points, spin-polarised, light settings): 56 s on 4 vCPUs (Intel Xeon).", "r²SCAN+rVV10 single point with independent-particle optics, 2 runs (14 atoms, 192 k-points, spin-polarised): 4.2 min (1 k-point for the optics, 43 empty bands) and 35 min (104 empty bands, k·p interpolation between the k-points) on 16 vCPUs (Intel Xeon).", "Together these used 30 vCPU-hours."]}}